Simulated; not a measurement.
{"formula": "ScAlCO", "space_group": "P6_3mc", "property": "point defect", "of": {"defect": "interstitial H"}, "method": {"name": "r²SCAN supercell at one k-point, searched from several starting structures in PBEsol, corrected for its size, and set against HSE06's band edges", "program": "VASP 6.6.1, with our DFT code for the band edges and the permittivity, and pydefect 0.10.1 for the correction", "known_error": "Hydrogen's levels were 0.07 eV from measured ones on average in eight semiconductors; formation energies were 0.5 eV off for Schottky and Frenkel pairs, nearly all in halides, and a like calculation of neutral oxygen vacancies was 0.8 eV off."}, "notes": ["Charges from +1 to −1 were calculated, in a supercell of 72 atoms whose images lie 9.7 Å apart. There, at one mean-value k-point, away from Γ, VASP relaxed eleven defect structures with PBEsol, and then, with r²SCAN, the best at each charge that the defect held. A relaxation stops, often at its first step in the second functional, once it is predicted to gain under 4 meV more in the first or 8 meV in the second, and that gain is counted. One that runs out of steps may have up to 50 meV left. The size correction (after Kumagai and Oba) uses a static permittivity of 13 to 22 by axis.", "H₂ is taken as no richer than at 1000 K and 1 bar, and all else is at 0 K. Steam and hydrogen's other gaseous compounds are counted only as solids at 0 K, so in a crystal that hydrogen reduces easily the true formation energy is higher.", "Only its likeliest places were calculated, so a lower one may have been missed. Only the nearest neighbours are listed, so longer bonds may be left out.", "The remaining notes are on the crystal's structure and ground state.", "The gap in r²SCAN is typically 20 to 30% too narrow, by our tests."], "structure": {"cell": {"a": 3.245, "c": 10.177}, "sites": [["Sc", "2b", "1/3", "2/3", 0], ["Al", "2a", 0, 0, 0.2167], ["C", "2b", "1/3", "2/3", 0.6381], ["O", "2a", 0, 0, 0.3932]], "relaxed_in": "r²SCAN", "starting_structure": "a calculated one from the Materials Project"}, "values": {"host_band_gap_eV": 2.17, "stable_charges": [1, -1], "transition_levels": [{"charges": "+1/-1", "above_valence_band_eV": 1.71, "below_conduction_band_eV": 0.46}], "formation_energy_with_fermi_level_at_valence_band_top_eV": {"+1": 0.24, "-1": 3.67}, "formation_energy_with_fermi_level_in_mid_gap_eV": 1.33, "growth_for_these_energies": {"favours_the_defect": "most", "chemical_potentials_from_elements_at_0_K_eV": {"H": -0.71}, "in_equilibrium_with": ["H₂ gas at 1000 K and 1 bar"]}}, "ground_state": {"method": "r²SCAN", "program": "our DFT code", "energy_above_hull_meV_per_atom": 0, "magnetic_order": "none"}, "notes_on_the_results": {"notes": ["Aligned by the mean electrostatic potential, HSE06's valence-band top lies 0.36 eV below r²SCAN's, and its conduction-band bottom 0.29 eV above r²SCAN's, whose gap is 1.52 eV with the supercell's settings. Unless it is said below, a deep level stays put while those edges move, so its depth changes by that edge's shift.", "The level (+1/−1) takes more than one electron at once (negative U), and there the charge 0 lies 0.44 eV higher by a hydrogen-like estimate.", "At a charge of +1, it has 1 C at 1.10 Å. At a charge of −1, it has 3 Sc at 1.99 Å and 3 O at 2.13 Å."]}, "run_times": {"this_property": ["Our DFT code, r²SCAN single point (8 atoms, 147 k-points): 4 s on 4 vCPUs (Intel Xeon 6975P-C).", "Our DFT code, HSE06 single point with band energies (8 atoms, 147 k-points, bands at 2 k-points): 23 s on 16 vCPUs (AMD EPYC).", "Our DFT code, r²SCAN single point with band energies (8 atoms, 243 k-points, bands at 4 k-points): 5 s on 4 vCPUs (AMD EPYC).", "Our DFT code, r²SCAN DFPT Γ-point phonons, permittivity and Born charges with their ground state (8 atoms, 243 k-points, 576-point k-mesh for the density and further k-points of its own for the field's response): 21 s on 16 vCPUs (AMD EPYC).", "pydefect, finite-size charge corrections, 12 runs: 2 to 3 s each on 4 vCPUs (AMD EPYC), summing to 34 s.", "Its runs, timed or not, include those on the perfect crystal, and any on an element, but not those behind its hull of competing phases."]}}